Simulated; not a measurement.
{"formula": "Fe2OF3", "space_group": "Imma", "property": "magnetic ground state among collinear orders", "method": {"name": "r²SCAN+U (U = 2.5 eV on Fe)", "program": "dft", "known_error": "On oxides and halides with a U in our tests, it told rightly whether a magnet has a net moment or is an antiferromagnet in 158 of 184, missed measured ordered moments by 0.3 μB on average, and gave an order to 10 of 11 that really have none. Its competing phases and elements may have used any of our builds. Put on one zero, their energies agreed within 0.13 meV per atom in nine of ten, but about one magnetic run in fifty ended in another state."}, "notes": ["The moments are spins alone, and a site's is that within a sphere whose radius is about 0.4 of its atom's shortest bond.", "A label such as Fe1 counts that element's sites, in the structure's order.", "In our tests on five chlorides and bromides, the gap in r²SCAN with a U was up to 1.5 eV too narrow. We have tested no fluoride, whose gap may be several eV too narrow."], "caution": "Some of these results are doubtful; see the notes after them.", "structure": {"cell": {"a": 6.149, "b": 6.856, "c": 6.594}, "sites": [["Fe", "4c", 0.25, 0.25, 0.25], ["Fe", "4e", 0, 0.25, 0.7117], ["O", "4e", 0, 0.25, 0.4226], ["F", "4e", 0, 0.25, 0.0336], ["F", "8g", 0.25, 0.5416, 0.25]], "relaxed_in": "r²SCAN+U (U = 2.5 eV on Fe)", "starting_structure": "a calculated one from the Materials Project"}, "values": {"magnetic_order": "ferrimagnetic", "kind_of_order_is_decided_in_this_method": true, "net_moment_μB_per_formula_unit": 1.0, "magnetisation_T": 0.17, "site_moments_μB": {"Fe1": 3.96, "Fe2": -3.3, "O": 0.21, "F1": 0.09}, "list_of_orders": [{"order": "the ground state's order (spins opposed in none of the Fe1–Fe1 pairs at 3.08 Å, none of the Fe2–Fe2 pairs at 3.12 Å, all of the Fe1–Fe2 pairs at 3.45 Å, all at 3.77 Å and all at 3.89 Å)", "energy_meV_per_magnetic_atom": -103}, {"order": "spins opposed in half of the Fe1–Fe1 pairs at 3.08 Å, half of the Fe2–Fe2 pairs at 3.12 Å, 3/4 of the Fe1–Fe2 pairs at 3.45 Å, 3/4 at 3.77 Å and 1/4 at 3.89 Å", "energy_meV_per_magnetic_atom": -87}, {"order": "spins opposed in none of the Fe1–Fe1 pairs at 3.08 Å, none of the Fe2–Fe2 pairs at 3.12 Å, all of the Fe1–Fe2 pairs at 3.45 Å, none at 3.77 Å and all at 3.89 Å", "energy_meV_per_magnetic_atom": -85}, {"order": "spins opposed in all of the Fe1–Fe1 pairs at 3.08 Å, all of the Fe2–Fe2 pairs at 3.12 Å, half of the Fe1–Fe2 pairs at 3.45 Å, half at 3.77 Å and half at 3.89 Å", "energy_meV_per_magnetic_atom": -81}, {"order": "parallel spins", "energy_meV_per_magnetic_atom": 0}]}, "ground_state": {"method": "r²SCAN+U", "program": "dft", "energy_above_hull_meV_per_atom": 43}, "notes_on_the_results": {"notes": ["By their coarse meshes of k-points, the list's energies can be several meV off.", "Another structure of this formula, one from the Materials Project in space group Amm2, lies 14 meV per atom below the crystal.", "Spins are parallel out to 3.12 Å, and opposed in all of the Fe1–Fe2 pairs at 3.41 Å and in all at 3.77 Å.", "This is the lowest state found from 15 collinear starts. The list's distances and energies, per Fe, are from rougher runs with fewer k-points, on the structure relaxed from parallel spins. With the two compared states relaxed and with the full k-points, this state lies 110 meV per Fe below parallel spins. The list leaves out further states, from −84 up.", "The electrons with a U may settle in several states, and this is the lowest that a search found in this cell."]}}